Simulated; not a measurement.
{"formula": "ZrCoSn", "space_group": "F-43m", "property": "orbital make-up of the electronic states", "method": {"name": "r²SCAN, with Löwdin's projections of the states", "program": "our DFT code", "known_error": "In our tests on 61 crystals, our DFT code and VASP agreed within 0.05 eV on a centre and 1 point on a share nine times in ten, but another choice of orbitals often changes a share by 10 to 60% of itself, and typically moves a centre by 0.1 eV, or by 0.3 for an early metal's d and 0.7 for a metal's p."}, "notes": ["Our DFT code projects the states on free atoms' orbitals, made orthogonal by Löwdin's method, and our own script averages over energy, so counts and shares are approximate.", "A shell's centre is the mean energy of the middle 80% of its filled states, over all its element's atoms, and its marks are the means around their 10% and 90% points. Its count includes its share of the bonds, so a formally empty shell has one too.", "Energies are from the Fermi level, and states are counted down to −12 eV, or −17 for Zr 4d, Sn 5s and Sn 5p. A shell may have gaps between its marks, so its centre is a mean and needn't be a level. Weight in a distant band can pull a mark far out, and the centre too.", "Densities of states are of both spins, and are converged to about 5%, except beside narrow peaks and in dips. Those at the Fermi level are averaged over about 0.1 eV, so beside a steep edge they take in its tail.", "The rest of the states lies in shells that aren't named, such as most elements' outer s, or in no orbital, as between the atoms. Most metals' empty p shells aren't projected on, so their neighbours' counts and shares take in part of that weight.", "These states are calculated without spin–orbit coupling, which would split Sn 5p.", "The remaining notes are on the crystal's structure and ground state.", "r²SCAN puts the magnetic metals Cr, Fe and Co too low in energy beside many of their compounds, so one that has been made can seem unstable, most of all where that element is among its competing phases.", "r²SCAN can give a metal moments that are too large, or that the real one lacks, and can choose the wrong order."], "caution": "The crystal's structure or ground state is in some doubt; see the notes after the results.", "structure": {"cell": {"a": 6.157}, "sites": [["Zr", "4a", 0, 0, 0], ["Co", "4c", 0.25, 0.25, 0.25], ["Sn", "4b", 0.5, 0.5, 0.5]], "relaxed_in": "r²SCAN", "starting_structure": "a calculated one from the Alexandria database"}, "values": {"filled_shells": {"Zr 4d": {"electrons_per_atom": 3.1, "centre_eV": -1.84, "lower_mark_eV": -5.1, "upper_mark_eV": -0.3}, "Co 3d": {"electrons_per_atom": 7.8, "centre_eV": -1.97, "lower_mark_eV": -3.2, "upper_mark_eV": -0.8}, "Sn 5s": {"electrons_per_atom": 1.4, "centre_eV": -7.75, "lower_mark_eV": -8.7, "upper_mark_eV": -4.9}, "Sn 5p": {"electrons_per_atom": 3.1, "centre_eV": -2.58, "lower_mark_eV": -4.3, "upper_mark_eV": -0.7}}, "states_at_the_fermi_level_per_eV_per_atom": 1.01, "mean_states_per_eV_per_atom_in_ranges_from_the_fermi_level": {"−1.5 to 0 eV": 1.13, "−0.3 to 0 eV": 0.82, "0 to 0.3 eV": 0.87, "0 to 1.5 eV": 0.29}, "shares_at_the_fermi_level_percent": {"Co 3d": 47, "Zr 4d": 31, "Sn 5p": 14, "Sn 5s": 1, "the rest": 7}, "states_at_the_fermi_level_per_eV_per_atom_of_its_element": {"Zr 4d": 0.94, "Co 3d": 1.43, "Sn 5s": 0.015, "Sn 5p": 0.41}}, "ground_state": {"method": "r²SCAN", "program": "our DFT code", "energy_above_hull_meV_per_atom": 38, "magnetic_order": "antiferromagnetic"}, "notes_on_the_results": {"notes": ["Within 1.5 eV of the Fermi level the density of states, per eV and atom and averaged over about 0.1 eV, is highest (1.93) at −1.30 eV. It stays above half of that from −2.98 to −1.07 eV, which reaches beyond those 1.5 eV. Unaveraged, it is under 0.002, as in a gap or a very light band, from about +0.62 to +1.02 eV.", "The remaining notes are on the crystal's structure and ground state.", "Another structure of this formula, a measured one (COD 1525309) in space group P-62m, lies 17 meV per atom below the crystal.", "In its magnetic order, a distortion strains the crystal by up to 0.2%, which is averaged out in the structure that is given."]}, "run_times": {"this_property": ["Our DFT code, r²SCAN single point with density of states (6 atoms, 384 k-points, 2,475-point k-mesh for the density of states, spin-polarised): 60 s on 16 vCPUs (Intel Xeon)."]}}